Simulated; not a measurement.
{"formula": "Ti2RhIr", "space_group": "Fm-3m", "property": "optical response and colour of a metal", "method": {"name": "r²SCAN", "program": "dft", "known_error": "In our tests on 21 metals, its reflectance near 633 nm missed the measured one by 4 percentage points in the median, but by 19 to 28 in copper, TiN and AuAl₂, and in an earlier test by 38 in VN."}, "notes": ["The spectrum is that of independent particles, without local fields or spin–orbit coupling. The free electrons' damping isn't calculated, but taken as 0.1 eV. The transitions between bands are smeared by 0.1 eV, and their lifetimes, which would smooth peaks and dips, are left out.", "A reflectance is a flat surface's at normal incidence, and the colour is that of its mirror reflection in daylight. They and ε are means over polarisations. The film is free-standing and has that mean ε, and the sunlight is AM1.5G. The sphere is far smaller than the wavelength, and a value for a range is a mean over photon energy. The dip is the lowest clear local minimum from 390 to 750 nm, and its place is only rough.", "These are the figures of the magnetic order that is given, and can change much with that order. The plasma energy and colour can be far off if the moments are false. Its magnetic order, with its orbitals, has less symmetry than the structure, and so adds to any difference between polarisations. Domains, or warmth, would average that part out.", "The lowest plasmon is taken as the first energy at which ε₁ rises through zero with an ε₂ under 2, or under 5 if that zero is sharp. The strongest peak of energy loss can lie far higher. Over 8 eV ε₁ often grazes zero, so the plasmon can be many eV wide, and another zero could have counted. Its energy hasn't been tested against measurement.", "The remaining notes are on the crystal's structure and ground state.", "The magnetic orders were compared without spin–orbit coupling, which is strong on Rh, and can change which is lowest."], "caution": "The crystal's structure or ground state is in some doubt; see the notes after the results.", "values": {"unscreened_plasma_energy_of_free_electrons_eV": 4.34, "least_unscreened_plasma_energy_over_polarisations_eV": 4.26, "lowest_plasmon_eV": 11.29, "interband_onset_eV": null, "reflectance_percent": {"450 nm": 47, "550 nm": 44, "633 nm": 39, "650 nm": 39}, "permittivity_at_633_nm": {"ε1": 7.9, "ε2": 12}, "dip_in_reflectance": {"wavelength_nm": 660, "reflectance_percent": 39}, "interband_ε2": {"0.5 eV": 99, "0.75 eV": 33, "1 eV": 20, "1.25 eV": 16, "1.5 eV": 12, "2 eV": 12, "3 eV": 23, "5 eV": 13}, "colour_CIELAB": {"L*": 72, "a*": -2, "b*": -4, "C*": 5}, "sunlight_absorbed_by_an_opaque_piece_percent": 44, "daylight_through_a_10_nm_film_percent": 28, "absorption_of_a_small_sphere_in_water_um2_per_um3": {"400 to 700 nm": 9.2, "700 to 1350 nm": 8.3}, "mean_interband_ε2_from_800_to_2500_nm": 28}, "structure": {"cell": {"a": 6.194}, "sites": [["Ti", "8c", 0.25, 0.25, 0.25], ["Rh", "4a", 0, 0, 0], ["Ir", "4b", 0.5, 0.5, 0.5]], "relaxed_in": "r²SCAN", "starting_structure": "a calculated one from the Materials Project"}, "ground_state": {"method": "r²SCAN", "program": "dft", "energy_above_hull_meV_per_atom": 52, "magnetic_order": "antiferromagnetic", "kind_of_order_is_decided_in_this_method": false}, "notes_on_the_results": {"notes": ["The free electrons' plasma energy is 4.34 eV (4.5 at 55° from c, 4.3 at 35° from a and 4.3 at 45° from b). The mean ε₁ first rises through zero at 1.61 eV, but with an ε₂ of 12 that is too damped to count as a plasmon. The lowest zero that is sharp, or has little loss, is the plasmon at 11.29 eV.", "Up to 8 eV, the mean ε₂ of the transitions between bands has a local peak of 26 at 3.2 eV. It is already over 1 at 0.3 eV, the lowest energy that is looked at, so no onset is given. A clear window, in which it stays under 1 just above the plasmon, is looked for only where the plasmon lies under 5 eV.", "Between 0.5 and 5 eV, a small sphere of it in water absorbs with its most prominent peak at 1.57 eV, where its cross-section for each volume is 14 μm² per μm³ and ε is −1.4 + 12i for the polarisation that absorbs most. By 5 eV that cross-section has risen further, to 36. The sphere's plasmon needs ε₁ near −3.5 and a small ε₂.", "The remaining notes are on the crystal's structure and ground state.", "The crystal lies 52 meV per atom above another structure of this formula, one built by analogy with a form of Hf₂RhIr, in space group Cmcm.", "The magnetic order is undecided, since the lowest states are too close to rank with confidence. DFT often gives a metal weak moments that the real one lacks, so this one's may not be real."]}, "run_times": {"this_property": ["r²SCAN single point with independent-particle optics (8 atoms, 2,048 k-points, 136 bands, k·p interpolation between the k-points, spin-polarised): 92 s on 16 vCPUs (AMD EPYC)."]}}